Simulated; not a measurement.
{"material": "amorphous SiO₂/largely crystalline HfO₂ with an oxide layer of 50% Ga and 50% Yb", "family": "dipole layers between amorphous silica and largely crystalline hafnia", "design": {"dopant": "Ga", "codopant": "Yb", "share": 50}, "added_cations_1e14_per_cm2": {"Ga": 3.63, "Yb": 3.63}, "method": "Learned potentials made this structure. NEP89 quenched the two films, and PET-MAD relaxed them, and then, with every mass set to 25 u, melted the middle of the stack at 5000 K, held it at 3200 K for 4.5 ps, cooled it to 1400 K in 9 ps and then to 100 K, and relaxed it. r²SCAN in VASP at 420 eV (PAW, Γ point, dipole correction) then relaxed it for up to 12 steps, towards 0.12 eV/Å. Atoms tagged 0 stayed where the potentials put them, and those tagged 2 moved as one body. A threshold shift is the vacuum step of a blank, which is the same stack with a layer of HfO₂, less this stack's. The learned potential is poor for open 4f shells, so it melted Lu in place of Yb, and only the DFT relaxation tells the two apart. There Yb is trivalent, with its 4f electrons held in the core, so their levels are left out of the gap. Our DFT code has no PAW file of Eu, Gd or Yb with 4f in the core, so VASP calculated these cells. The undoped ones are our DFT code's.", "check_against_measurements": "This method missed its check: for six elements, differences between mean shifts were 0.32 V off, where 0.25 was allowed and predicting no change gives 0.44. That supports a large change's direction, and not its size. The other quantities are unchecked. No measured shift was compared for Ga. No measured shift was compared for Yb.", "limits": "There is no silicon channel, gate metal or fixed charge, and the layer was put at the interface by hand. The potentials have no explicit long-range electrostatics. PET-MAD's energies favour large dipoles more than r²SCAN's do, so it probably exaggerates differences between layers. The slab's free faces can set its gap. The melt's height is fixed by an assumed volume for each oxide, which the added thickness mostly repeats.", "note": "This is one small glass. Its step scatters from glass to glass by 0.6 to 1.2 V, depending on the layer, so only the mean of many is a prediction. A state's shares are of its weight inside VASP's PAW spheres, and another division would give other shares.", "zero_of_the_shifts": "The blank only adds HfO₂ to HfO₂, which should shift nothing, yet its vacuum step lies 0.26 ± 0.05 V from that of the stack with no layer, for an unknown cause. So the zero of these shifts is unsure by about that much, and those from the blank were mostly more negative than the measured ones.", "threshold_shift_of_all_cells_V": {"mean": 0.029, "standard_error": 0.077, "cells": 128, "mean_from_the_stack_with_no_layer": 0.294}, "r2SCAN": {"vacuum_step_hafnia_less_silica_eV": -1.805, "slab_gap_eV": 4.481, "highest_filled_state_shares": {"Si": 0.0, "O": 0.96, "Hf": 0.01, "Ga": 0.0, "Yb": 0.03}, "lowest_empty_state_shares": {"Si": 0.0, "O": 0.16, "Hf": 0.8, "Ga": 0.03, "Yb": 0.0}, "threshold_shift_V": 0.277, "largest_force_left_eV_per_angstrom": 0.242, "dopants": {"Ga": {"effective_coordination_number": 4.59, "oxygen_bond_angstrom": 1.915, "share_of_its_oxygens_on_Si": 0.33, "share_of_its_oxygens_on_Hf": 0.73}, "Yb": {"effective_coordination_number": 5.15, "oxygen_bond_angstrom": 2.222, "share_of_its_oxygens_on_Si": 0.47, "share_of_its_oxygens_on_Hf": 0.79}}, "Si_O_Si_bridges": 39, "oxygens_on_one_Si": 19, "O_O_bonds": 0}, "structure_from_the_learned_potentials": {"cell_angstrom": [10.5, 10.5, 29.0], "elements": "Si O O O O O O O O O Si O Si O O Si Si Si O O O O Si O O O O O Si O O Si O O O Si Si O O O O O O O O Si O Si O O Si Si Si O Si Si Si Si O O Si O O Si O O O Si O O Si O O O Hf Hf Hf O O Hf Hf O O O O Hf O O O Hf O O Hf O O O Hf O O Hf Hf Hf O Hf O O O O Hf O Hf O O O Hf Hf O O O O Hf O Hf O Hf O O O O Hf O O O O O O O Hf O O O O Hf Hf O Ga O O Yb O Ga Yb O O Ga Ga O Yb O O O Yb O O", "tags": "10111111100010110000100100100100111111000100100010111111100011001100011121121111111122221112121212122121122122222111212221212212122211211121122211111111111111111111", "positions_angstrom": [[6.385, 4.31, 11.674], [1.604, 3.578, 8.684], [8.829, 1.627, 9.897], [1.805, 3.102, 11.164], [7.826, 3.721, 11.24], [8.202, 9.631, 9.81], [5.701, 10.005, 14.104], [7.94, 1.345, 12.48], [5.121, 0.098, 10.863], [5.848, 6.997, 9.047], [1.526, 3.075, 7.151], [8.261, 9.441, 5.42], [8.608, 2.303, 11.357], [1.726, 1.472, 7.086], [9.124, 8.108, 11.866], [8.826, 5.622, 15.204], [8.939, 3.014, 6.066], [4.393, 4.19, 7.093], [9.164, 0.213, 7.543], [5.529, 4.785, 6.035], [3.411, 1.66, 9.615], [5.599, 0.946, 6.249], [9.341, 0.075, 5.926], [0.749, 0.236, 14.609], [7.541, 5.536, 7.604], [2.897, 3.779, 6.488], [4.068, 0.982, 19.27], [0.413, 10.182, 5.664], [8.28, 0.438, 8.864], [9.431, 6.3, 13.904], [4.138, 5.215, 8.326], [7.196, 8.347, 6.052], [2.798, 3.469, 15.601], [4.461, 7.592, 13.962], [0.957, 0.957, 9.683], [1.464, 9.381, 14.088], [1.304, 9.846, 9.475], [3.662, 4.794, 13.516], [1.435, 9.415, 7.904], [3.192, 10.084, 6.016], [8.231, 4.339, 5.363], [0.861, 7.969, 14.774], [5.116, 2.912, 7.789], [6.744, 0.899, 8.578], [8.56, 7.007, 9.653], [7.1, 5.345, 6.045], [7.702, 2.66, 7.09], [7.386, 6.855, 8.548], [2.758, 9.653, 10.146], [7.171, 6.848, 5.365], [1.933, 2.307, 9.762], [4.843, 5.834, 9.666], [0.719, 3.864, 12.075], [5.651, 3.17, 12.595], [4.022, 0.115, 9.725], [9.12, 8.407, 10.293], [4.529, 9.001, 14.678], [1.708, 10.411, 6.647], [7.702, 8.119, 7.582], [9.097, 1.572, 5.274], [2.342, 4.543, 14.438], [2.017, 5.821, 15.345], [4.488, 10.1, 8.244], [6.295, 1.896, 7.387], [0.172, 8.806, 9.98], [2.997, 9.662, 14.667], [5.653, 8.899, 6.07], [4.717, 10.113, 6.635], [10.487, 3.394, 6.577], [5.676, 4.562, 10.244], [0.683, 7.39, 16.309], [3.994, 6.436, 10.917], [4.791, 5.888, 23.725], [9.48, 3.944, 19.148], [5.078, 2.394, 18.357], [6.23, 9.392, 22.199], [9.908, 0.051, 17.234], [1.151, 4.36, 17.934], [8.862, 4.038, 15.174], [7.667, 0.475, 19.578], [1.504, 7.707, 19.458], [6.701, 2.12, 14.837], [4.697, 1.824, 16.461], [3.634, 3.874, 18.629], [2.349, 5.89, 23.674], [0.979, 2.391, 22.193], [10.042, 9.39, 23.725], [5.115, 0.641, 21.907], [1.341, 8.826, 12.603], [6.333, 0.471, 15.917], [6.611, 5.964, 20.138], [10.364, 7.641, 21.911], [3.115, 5.275, 17.079], [5.116, 7.64, 21.912], [7.377, 6.195, 15.576], [10.365, 4.141, 21.909], [0.108, 7.169, 12.664], [2.349, 2.391, 23.667], [0.169, 8.746, 17.021], [8.895, 4.139, 23.302], [6.232, 2.39, 22.204], [7.552, 4.262, 19.596], [10.042, 5.89, 23.725], [7.967, 7.633, 19.421], [10.358, 2.026, 16.446], [5.115, 4.139, 21.911], [2.391, 0.638, 21.712], [9.967, 2.806, 12.152], [0.98, 5.891, 22.199], [2.349, 9.394, 23.672], [3.643, 4.138, 23.299], [7.6, 2.393, 23.681], [7.643, 4.136, 21.718], [9.346, 1.333, 18.789], [6.272, 5.912, 17.17], [4.924, 3.241, 14.604], [7.643, 0.646, 21.718], [1.54, 0.632, 17.638], [7.642, 7.64, 21.717], [4.79, 9.39, 23.723], [3.643, 0.639, 23.297], [8.131, 5.801, 18.243], [6.229, 5.889, 22.201], [4.856, 4.835, 16.032], [3.644, 7.639, 23.3], [7.6, 9.394, 23.672], [0.823, 9.482, 20.133], [2.393, 4.142, 21.713], [8.708, 9.466, 18.742], [8.894, 7.64, 23.301], [10.043, 2.389, 23.722], [10.364, 0.64, 21.907], [4.397, 6.658, 17.792], [0.553, 5.434, 11.743], [4.79, 2.388, 23.726], [1.561, 5.803, 20.113], [3.922, 1.703, 13.963], [2.225, 0.396, 19.498], [7.6, 5.891, 23.674], [6.577, 2.379, 19.997], [6.386, 3.968, 17.982], [2.392, 7.64, 21.717], [0.98, 9.39, 22.197], [8.896, 0.64, 23.302], [10.001, 6.208, 16.374], [2.149, 4.076, 19.74], [9.998, 7.099, 19.221], [8.361, 0.274, 15.898], [5.76, 1.008, 12.551], [3.025, 8.986, 19.081], [4.576, 6.302, 12.669], [9.017, 2.076, 14.62], [4.95, 9.292, 16.26], [6.413, 0.617, 17.975], [0.078, 2.707, 18.223], [10.063, 5.506, 18.236], [1.153, 3.803, 13.655], [4.998, 8.9, 18.389], [6.723, 7.8, 17.889], [1.762, 6.947, 17.491], [6.463, 9.319, 20.073], [2.4, 1.318, 15.616], [1.293, 2.388, 19.884], [6.287, 5.651, 12.567]]}, "structure_after_r2SCAN": {"cell_angstrom": [10.5, 10.5, 29.0], "elements": "Si O O O O O O O O O Si O Si O O Si Si Si O O O O Si O O O O O Si O O Si O O O Si Si O O O O O O O O Si O Si O O Si Si Si O Si Si Si Si O O Si O O Si O O O Si O O Si O O O Hf Hf Hf O O Hf Hf O O O O Hf O O O Hf O O Hf O O O Hf O O Hf Hf Hf O Hf O O O O Hf O Hf O O O Hf Hf O O O O Hf O Hf O Hf O O O O Hf O O O O O O O Hf O O O O Hf Hf O Ga O O Yb O Ga Yb O O Ga Ga O Yb O O O Yb O O", "tags": "10111111100010110000100100100100111111000100100010111111100011001100011121121111111122221112121212122121122122222111212221212212122211211121122211111111111111111111", "positions_angstrom": [[6.459, 4.166, 11.632], [1.604, 3.578, 8.684], [8.897, 1.613, 9.837], [1.93, 3.061, 11.158], [7.91, 3.616, 11.207], [8.185, 9.64, 9.834], [5.804, 9.722, 14.027], [8.099, 1.202, 12.416], [5.14, 0.017, 10.842], [5.848, 6.997, 9.047], [1.526, 3.075, 7.151], [8.261, 9.441, 5.42], [8.721, 2.225, 11.317], [1.726, 1.472, 7.086], [9.131, 8.069, 11.887], [9.013, 5.28, 15.097], [8.939, 3.014, 6.066], [4.393, 4.19, 7.093], [9.164, 0.213, 7.543], [5.529, 4.785, 6.035], [3.446, 1.629, 9.584], [5.599, 0.946, 6.249], [9.341, 0.075, 5.926], [0.802, -0.249, 14.77], [7.541, 5.536, 7.604], [2.897, 3.779, 6.488], [4.32, 0.483, 19.166], [0.413, 10.182, 5.664], [8.28, 0.438, 8.864], [9.52, 6.056, 13.807], [4.138, 5.215, 8.326], [7.196, 8.347, 6.052], [2.937, 3.182, 15.494], [4.509, 7.311, 13.975], [0.983, 0.954, 9.686], [1.601, 9.021, 14.066], [1.305, 9.834, 9.476], [3.807, 4.559, 13.496], [1.435, 9.415, 7.904], [3.192, 10.084, 6.016], [8.231, 4.339, 5.363], [1.103, 7.51, 14.58], [5.116, 2.912, 7.789], [6.744, 0.899, 8.578], [8.557, 7.015, 9.655], [7.1, 5.345, 6.045], [7.702, 2.66, 7.09], [7.386, 6.855, 8.548], [2.757, 9.628, 10.15], [7.171, 6.848, 5.365], [1.978, 2.289, 9.738], [4.884, 5.788, 9.656], [0.8, 3.81, 12.017], [5.771, 2.965, 12.532], [4.023, 0.08, 9.721], [9.106, 8.414, 10.315], [4.653, 8.726, 14.647], [1.708, 10.411, 6.647], [7.702, 8.119, 7.582], [9.097, 1.572, 5.274], [2.485, 4.321, 14.397], [2.219, 5.564, 15.398], [4.488, 10.1, 8.244], [6.295, 1.896, 7.387], [0.152, 8.818, 9.982], [3.122, 9.398, 14.631], [5.653, 8.899, 6.07], [4.717, 10.113, 6.635], [10.487, 3.394, 6.577], [5.746, 4.51, 10.216], [1.048, 6.836, 16.131], [4.04, 6.334, 10.933], [5.135, 5.376, 23.593], [9.728, 3.432, 18.974], [5.339, 1.905, 18.288], [6.574, 8.879, 22.066], [10.196, -0.444, 16.928], [1.425, 3.868, 17.832], [9.041, 3.693, 15.01], [7.986, -0.024, 19.4], [1.756, 7.215, 19.373], [6.823, 1.778, 14.745], [4.861, 1.43, 16.403], [3.908, 3.389, 18.556], [2.694, 5.378, 23.541], [1.324, 1.878, 22.061], [10.386, 8.877, 23.592], [5.459, 0.128, 21.775], [1.369, 8.689, 12.53], [6.506, 0.113, 15.829], [6.9, 5.454, 20.016], [10.708, 7.128, 21.778], [3.368, 4.838, 17.105], [5.46, 7.126, 21.779], [7.564, 5.796, 15.541], [10.71, 3.628, 21.777], [0.118, 7.034, 12.576], [2.694, 1.878, 23.534], [0.511, 8.254, 16.805], [9.24, 3.626, 23.17], [6.577, 1.877, 22.071], [7.826, 3.762, 19.473], [10.386, 5.377, 23.592], [8.252, 7.172, 19.276], [10.639, 1.643, 16.249], [5.46, 3.626, 21.778], [2.735, 0.125, 21.579], [10.083, 2.718, 12.085], [1.325, 5.378, 22.066], [2.694, 8.881, 23.539], [3.987, 3.625, 23.167], [7.945, 1.88, 23.548], [7.988, 3.623, 21.586], [9.641, 0.797, 18.552], [6.497, 5.452, 17.134], [5.056, 2.946, 14.526], [7.987, 0.133, 21.586], [1.768, 0.235, 17.531], [7.986, 7.127, 21.585], [5.135, 8.876, 23.59], [3.988, 0.126, 23.164], [8.384, 5.328, 18.135], [6.574, 5.376, 22.068], [5.049, 4.446, 15.993], [3.989, 7.126, 23.168], [7.944, 8.881, 23.539], [1.095, 8.998, 20.023], [2.737, 3.629, 21.58], [8.96, 8.965, 18.505], [9.239, 7.127, 23.168], [10.388, 1.876, 23.59], [10.708, 0.127, 21.774], [4.632, 6.192, 17.815], [0.594, 5.356, 11.619], [5.135, 1.875, 23.593], [1.824, 5.299, 20.009], [4.053, 1.425, 13.891], [2.48, -0.106, 19.373], [7.945, 5.378, 23.541], [6.892, 1.872, 19.885], [6.622, 3.483, 17.892], [2.737, 7.127, 21.584], [1.324, 8.878, 22.065], [9.24, 0.127, 23.169], [10.252, 5.747, 16.239], [2.394, 3.565, 19.635], [10.259, 6.617, 19.111], [8.522, -0.073, 15.764], [5.901, 0.79, 12.519], [3.26, 8.513, 18.95], [4.669, 6.082, 12.645], [9.102, 1.734, 14.499], [5.136, 8.945, 16.209], [6.663, 0.186, 17.864], [0.344, 2.196, 18.064], [10.318, 5.029, 18.093], [1.224, 3.785, 13.597], [5.254, 8.467, 18.316], [6.938, 7.325, 17.809], [1.989, 6.455, 17.484], [6.801, 8.84, 19.951], [2.512, 1.014, 15.564], [1.562, 1.874, 19.795], [6.389, 5.467, 12.575]]}, "run_times": ["melt and quench of 2 cells with the learned potential PET-MAD, 64 runs (164 atoms): 2,583 to 5,877 s each on 4 vCPUs (AMD EPYC, Intel Xeon).", "r²SCAN relaxation in VASP, 128 runs (164 atoms): 961 to 6,635 s each on 16 vCPUs (AMD EPYC, Intel Xeon).", "HSE06 single point in VASP, 4 runs (164 atoms): 1,147 to 1,885 s each on 16 vCPUs (AMD EPYC, Intel Xeon)."]}